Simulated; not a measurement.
{"formula": "SrLaN4", "space_group": "C2", "property": "relaxed structure and formation energy", "method": {"name": "r²SCAN", "program": "dft", "known_error": "On compounds other than oxides and halides in our tests, it missed measured formation enthalpies by 0.06 eV per atom and volumes by 1.6% on average. Its competing phases and elements may have used any of our builds. Put on one zero, their energies agreed within 0.13 meV per atom in nine of ten, but about one magnetic run in fifty ended in another state."}, "notes": ["A learned potential took the relaxation's first steps, and DFT finished it. No distortion of lower symmetry was looked for, except any that an order of spins or orbitals brings, so the crystal may be unstable against one.", "The hull is built from a list of measured and predicted phases of these elements, in the same method. Most of those were relaxed by a learned potential and then loosely by DFT, which in a few left the potential's cell as it was.", "The states at the Fermi level are averaged over about 0.1 eV.", "A label such as N1 counts that element's sites, in the structure's order.", "The formation energy is relative to fcc Sr (ferromagnetic in r²SCAN, unlike the real metal; the moments lower that metal by about 8 meV per Sr atom), double hcp La and N₂ molecules.", "Our list of phases has no other structure of this formula, so none was compared."], "structure": {"cell": {"a": 6.653, "b": 4.142, "c": 6.72, "beta": 104.31}, "sites": [["Sr", "2a", 0, 0, 0], ["La", "2b", 0, 0.405, 0.5], ["N", "4c", 0.197, 0.8347, 0.6942], ["N", "4c", 0.2011, 0.5643, 0.2063]], "relaxed_in": "r²SCAN", "before_relaxation": {"source": "a calculated one from the Open Quantum Materials Database", "space_group": "C2", "cell": {"a": 6.589, "b": 4.08, "c": 6.692, "beta": 103.74}, "sites": [["Sr", "2a", 0, 0, 0], ["La", "2b", 0, 0.3893, 0.5], ["N", "4c", 0.1964, 0.8222, 0.6954], ["N", "4c", 0.1992, 0.5563, 0.2047]]}}, "values": {"formation_energy_eV_per_atom": -0.828, "energy_above_hull_meV_per_atom": 23, "cohesive_energy_eV_per_atom": 4.97, "band_gap_eV": 0.0, "states_at_fermi_level_per_eV_per_atom": 0.48, "unenhanced_sommerfeld_coefficient_mJ_per_K2_per_mol_of_atoms": 1.14, "density_g_per_cm3": 5.23, "volume_Å3_per_atom": 14.95, "magnetic_order": "none", "dimensions_of_bonding": 3, "is_polar": true, "nearest_neighbours_Å": {"N–N": 1.26, "La–N": 2.4, "Sr–N": 2.46}, "neighbours": {"Sr": "10 N at 2.46 to 2.87 Å", "La": "10 N at 2.40 to 2.86 Å [2 more N at 3.66 Å]", "N1": "1 N at 1.26 Å, 3 La (1 at 2.40, 1 at 2.67 and 1 at 2.86 Å) and 2 Sr at 2.78 and 2.86 Å", "N2": "1 N at 1.26 Å, 3 Sr (1 at 2.46, 1 at 2.70 and 1 at 2.87 Å) and 2 La at 2.73 and 2.81 Å"}, "shortest_distances_of_other_pairs_Å": {"Sr–La": 3.76, "Sr–Sr": 3.92, "La–La": 3.92}, "lowest_mixture_of_other_formulas": [{"formula": "LaN2", "space_group": "C2/c", "share_of_atoms": 0.5, "formation_energy_eV_per_atom": -1.047, "structure_is_from": "OQMD"}, {"formula": "SrN2", "space_group": "I4/mmm", "share_of_atoms": 0.5, "formation_energy_eV_per_atom": -0.654, "structure_is_from": "the Materials Project"}], "energy_above_that_mixture_meV_per_atom": 23}, "notes_on_the_results": {"notes": ["Through its 10 N, Sr shares faces with 4 Sr and 2 La, and edges with 2 Sr and 8 La. Through its 10 N, La shares faces with 2 Sr and 4 La, and edges with 8 Sr and 2 La.", "The relaxed crystal is itself among the listed phases, one from OQMD.", "No lower state came from starting with parallel or opposed spins. The first, coarse run had moments, which died in the relaxation."]}, "run_times": {"relaxation_and_ground_state": ["The learned potential PET-MAD, first guess at the structure, which DFT may not use (6 atoms): 14 s on 4 vCPUs (AMD EPYC).", "r²SCAN single point, 12 runs: from 10 s (6 atoms, 486 k-points, light settings) to 26 s (12 atoms, 243 k-points, spin-polarised, light settings) on 4 vCPUs, summing to 3.5 min.", "r²SCAN single point, 3 runs (spin-polarised, light settings): from 6 s (6 atoms, 405 k-points) to 15 s (12 atoms, 243 k-points) on 16 vCPUs (AMD EPYC), summing to 30 s.", "r²SCAN relaxation, 3 runs (6 atoms): from 10 s (1,014 k-points, 5 steps) to 29 s (486 k-points, spin-polarised, 7 steps) on 16 vCPUs, summing to 58 s.", "r²SCAN single point with band energies (6 atoms, 500 k-points, bands at 649 k-points): 17 s on 4 vCPUs (AMD EPYC 9R45).", "Together these used 40 vCPU-minutes."]}}